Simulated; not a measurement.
{"formula": "SnP2N4", "space_group": "Cmm2", "property": "electric field gradients and quadrupole couplings", "method": {"name": "r²SCAN", "program": "dft", "known_error": "In our tests on 74 crystals, 83 quadrupole couplings of various elements lay typically 10% from the measured ones, and within 25% four times in five, though small ones can be far off."}, "notes": ["The gradients are for atoms at rest. Vzz is the tensor's principal value of largest size. A coupling is the size of eQVzz/h, for the isotope's tabulated quadrupole moment Q (Stone, IAEA, INDC(NDS)-0833, 2021). A site's number counts its element's sites in the structure's order.", "Spin–orbit coupling is left out, which can move the gradients at and beside Sn. In our tests it moved some heavy elements' by next to nothing, and Bi's in Bi₂Se₃ by over half.", "The remaining notes are on the crystal's structure and ground state.", "The gap in r²SCAN is typically 20 to 30% too narrow, by our tests."], "caution": "Some of these results are doubtful; see the notes after them.", "values": {"sites": {"Sn1": {"Vzz_1e21_V_per_m2": -20.0, "asymmetry": 0.02}, "Sn2": {"Vzz_1e21_V_per_m2": -20.9, "asymmetry": 0.04}, "Sn3": {"Vzz_1e21_V_per_m2": -22.3, "asymmetry": 0.1}, "P1": {"Vzz_1e21_V_per_m2": 2.4, "asymmetry": 0.54}, "P2": {"Vzz_1e21_V_per_m2": 0.38, "asymmetry": 0.03}, "P3": {"Vzz_1e21_V_per_m2": -2.93, "asymmetry": 0.46}, "P4": {"Vzz_1e21_V_per_m2": -3.37, "asymmetry": 0.17}, "N1": {"Vzz_1e21_V_per_m2": -6.13, "asymmetry": 0.62, "Vzz_axis": "at 89° to its shortest bond (to P)", "isotope": "14N", "quadrupole_coupling_size_MHz": 3.03, "highest_NQR_line_MHz": 2.74}, "N2": {"Vzz_1e21_V_per_m2": 5.96, "asymmetry": 0.26, "Vzz_axis": "along b", "isotope": "14N", "quadrupole_coupling_size_MHz": 2.94, "highest_NQR_line_MHz": 2.4}, "N3": {"Vzz_1e21_V_per_m2": -5.08, "asymmetry": 0.82, "Vzz_axis": "at 86° to its shortest bond (to P)", "isotope": "14N", "quadrupole_coupling_size_MHz": 2.51, "highest_NQR_line_MHz": 2.4}, "N4": {"Vzz_1e21_V_per_m2": -5.71, "asymmetry": 0.6, "Vzz_axis": "at 85° to its shortest bond (to P)", "isotope": "14N", "quadrupole_coupling_size_MHz": 2.82, "highest_NQR_line_MHz": 2.54}, "N5": {"Vzz_1e21_V_per_m2": -5.39, "asymmetry": 0.76, "Vzz_axis": "at 87° to its shortest bond (to P)", "isotope": "14N", "quadrupole_coupling_size_MHz": 2.66, "highest_NQR_line_MHz": 2.5}, "N6": {"Vzz_1e21_V_per_m2": -6.15, "asymmetry": 0.59, "Vzz_axis": "at 88° to its shortest bond (to P)", "isotope": "14N", "quadrupole_coupling_size_MHz": 3.04, "highest_NQR_line_MHz": 2.73}, "N7": {"Vzz_1e21_V_per_m2": 5.74, "asymmetry": 0.26, "Vzz_axis": "at 25° to its shortest bond (to P)", "isotope": "14N", "quadrupole_coupling_size_MHz": 2.84, "highest_NQR_line_MHz": 2.31}, "N8": {"Vzz_1e21_V_per_m2": -5.18, "asymmetry": 0.77, "Vzz_axis": "at 86° to its shortest bond (to P)", "isotope": "14N", "quadrupole_coupling_size_MHz": 2.56, "highest_NQR_line_MHz": 2.42}}}, "structure": {"cell": {"a": 11.743, "b": 11.845, "c": 8.249}, "sites": [["Sn", "4d", 0.1478, 0, 0], ["Sn", "4e", 0, 0.1492, 0.2921], ["Sn", "4e", 0, 0.349, 0.7813], ["P", "4c", 0.25, 0.25, 0.3981], ["P", "4c", 0.25, 0.25, 0.8948], ["P", "8f", 0.124, 0.3778, 0.1465], ["P", "8f", 0.1284, 0.1237, 0.6404], ["N", "4d", 0.1421, 0, 0.7278], ["N", "4d", 0.3571, 0, 0.2188], ["N", "4e", 0, 0.1443, 0.5646], ["N", "4e", 0, 0.3536, 0.0592], ["N", "8f", 0.1364, 0.2158, 0.7915], ["N", "8f", 0.1377, 0.2791, 0.2833], ["N", "8f", 0.2168, 0.1399, 0.4991], ["N", "8f", 0.2179, 0.3633, 0.9974]], "relaxed_in": "r²SCAN", "starting_structure": "a calculated one from the Open Quantum Materials Database"}, "ground_state": {"method": "r²SCAN", "program": "dft", "energy_above_hull_meV_per_atom": 0, "magnetic_order": "none"}, "notes_on_the_results": {"notes": ["By Löwdin's projections, N1's p orbital along the axis of Vzz holds 1.71 electrons, and the two across it 1.39 each on average; N2's p orbital along the axis of Vzz holds 1.29 electrons, and the two across it 1.62 each on average; N6's p orbital along the axis of Vzz holds 1.71 electrons, and the two across it 1.39 each on average. These counts move charge from anions to cations, so they compare only between sites with like neighbours, and to about 0.03 electron. In our tests such counts followed large changes of a gradient, but not always those of about 10%.", "Where the asymmetry is near 1, Vzz's sign and axis say little."]}, "run_times": {"this_property": ["r²SCAN single point with electric field gradients (42 atoms, 96 k-points): 25 s on 16 vCPUs (AMD EPYC).", "r²SCAN single point (42 atoms, 96 k-points): 21 s on 16 vCPUs (AMD EPYC).", "Together these used 12 vCPU-minutes."]}}